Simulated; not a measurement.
{"material": "amorphous Y₀.₈Al₀.₂O₁.₅ on 4H-SiC", "family": "amorphous insulators on GaN and silicon carbide", "design": {"channel": "4H-SiC", "host": "Y", "guest": "Al", "share": 0.2, "nitrogen": 0}, "what": "one periodic stack of amorphous Y₀.₈Al₀.₂O₁.₅ and 4H-SiC(0001), with two interfaces", "formula": "Al8Y32C120H24O72Si120", "method": "Quenched from the melt with the learned potential PET-MAD, and partly relaxed in r²SCAN with the channel's inner planes held. The barriers use this stack's line-up, HSE06 edges for the channel, and dielectric-dependent PBE0 edges for the vibrating glass. The channel is two mirrored halves, whose backs are capped with hydrogen and face each other across a gap.", "check_against_measurements": {"summary": "Barriers for holes were compared with 18 photoemission values from three groups, mostly of simple oxides on GaN. A change of insulator within one group's values was 0.63 eV off, against 1.03 eV for predicting no change, but among the metal oxides alone it was hardly better than predicting no change. Barriers for electrons failed the same check (1.6 eV off, no better than no change), and oxynitrides, the interface's own dipole and the other properties are unchecked.", "properties": {"barrier for holes": {"bar": "missed, with an error in a change of 0.63 eV, where 0.5 was allowed and predicting no change gives 1.03", "least_change_taken_as_resolved": "0.65 eV"}}, "failed": {"barrier for electrons": "an error in a change of 1.63 eV, against a bar of 0.50 and 1.60 for predicting no change"}}, "known_limit": "Against 12 measured cases on GaN and SiC, ten of this method's conduction edges were within about 0.8 eV, as often high as low. MgO's was about 3 eV too low, and that of an oxide of Al and Ti 1.5 eV too high. So a change in the barrier for electrons between insulators was no better than predicting none.", "caveats": ["By our own rule, a cell is partly crystallised if its cations' strongest Bragg peak is over half a perfect crystal's. Glassy ones have 0.15 to 0.4 of it, and some lie between.", "The hybrid's gaps of these glasses can miss those of real films by about 2 eV either way. Silica's is 9.9 eV against a measured 8.9 (Afanas'ev and Stesmans, 2000), and MgO's barriers on GaN are 2.3 eV for holes and 0.1 for electrons, against a measured 1.2 and 2.8 (Supardan and colleagues, 2019)."], "quench_ps": 13.8, "partly_crystallised": false, "strongest_bragg_peak_of_the_cations": 0.283, "barriers_ev": {"electrons": 0.036, "holes": 2.92}, "r2scan_gap_at_one_k_point_ev": 2.01, "largest_force_left_ev_angstrom": 0.16, "structure_from_learned_potential": {"lattice_angstrom": [[9.228, 5.328, 0.0], [-9.228, 5.328, 0.0], [0.0, 0.0, 46.053]], "sites_fractional": [["Si", 0.9987, 0.5053, 0.5942], ["Si", 0.1701, 0.8365, 0.5942], ["Si", 0.9963, 0.0008, 0.5951], ["Si", 0.164, 0.3341, 0.5954], ["Si", 0.3308, 0.6661, 0.5959], ["Si", 0.33, 0.1673, 0.5953], ["Si", 0.4914, 0.4961, 0.5961], ["Si", 0.6648, 0.8347, 0.5965], ["Si", 0.5002, 0.002, 0.5971], ["Si", 0.6641, 0.3341, 0.5977], ["Si", 0.8289, 0.6675, 0.5939], ["Si", 0.8294, 0.171, 0.5943], ["C", 0.1665, 0.6684, 0.5808], ["C", 0.3347, 0.0018, 0.5818], ["C", 0.1633, 0.1673, 0.5813], ["C", 0.3293, 0.4994, 0.5816], ["C", 0.4989, 0.8345, 0.5827], ["C", 0.4988, 0.3344, 0.5821], ["C", 0.6616, 0.6662, 0.5825], ["C", 0.8296, 0.0012, 0.5817], ["C", 0.6626, 0.1685, 0.5817], ["C", 0.8296, 0.5007, 0.5816], ["C", 0.9989, 0.8342, 0.5817], ["C", 0.9989, 0.3372, 0.5818], ["Si", 0.1669, 0.6669, 0.5402], ["Si", 0.3341, 0.0004, 0.5407], ["Si", 0.1662, 0.167, 0.5405], ["Si", 0.3326, 0.4996, 0.5406], ["Si", 0.5001, 0.834, 0.5411], ["Si", 0.5001, 0.3336, 0.541], ["Si", 0.6654, 0.6664, 0.5408], ["Si", 0.8322, 1.0, 0.5406], ["Si", 0.6652, 0.1668, 0.5408], ["Si", 0.8321, 0.4995, 0.5405], ["Si", 0.0, 0.8336, 0.5404], ["Si", 0.0001, 0.3342, 0.5405], ["C", 0.1667, 0.5, 0.5268], ["C", 0.3333, 0.8333, 0.5268], ["C", 0.1667, 1.0, 0.5268], ["C", 0.3333, 0.3333, 0.5268], ["C", 0.5, 0.6667, 0.5268], ["C", 0.5, 0.1667, 0.5268], ["C", 0.6667, 0.5, 0.5268], ["C", 0.8333, 0.8333, 0.5268], ["C", 0.6667, 1.0, 0.5268], ["C", 0.8333, 0.3333, 0.5268], ["C", 0.0, 0.6667, 0.5268], ["C", 0.0, 0.1667, 0.5268], ["Si", 0.1667, 0.5, 0.4857], ["Si", 0.3333, 0.8333, 0.4857], ["Si", 0.1667, 1.0, 0.4857], ["Si", 0.3333, 0.3333, 0.4857], ["Si", 0.5, 0.6667, 0.4857], ["Si", 0.5, 0.1667, 0.4857], ["Si", 0.6667, 0.5, 0.4857], ["Si", 0.8333, 0.8333, 0.4857], ["Si", 0.6667, 1.0, 0.4857], ["Si", 0.8333, 0.3333, 0.4857], ["Si", 0.0, 0.6667, 0.4857], ["Si", 0.0, 0.1667, 0.4857], ["C", 0.1667, 0.6667, 0.472], ["C", 0.3333, 0.0, 0.472], ["C", 0.1667, 0.1667, 0.472], ["C", 0.3333, 0.5, 0.472], ["C", 0.5, 0.8333, 0.472], ["C", 0.5, 0.3333, 0.472], ["C", 0.6667, 0.6667, 0.472], ["C", 0.8333, 0.0, 0.472], ["C", 0.6667, 0.1667, 0.472], ["C", 0.8333, 0.5, 0.472], ["C", 0.0, 0.8333, 0.472], ["C", 0.0, 0.3333, 0.472], ["Si", 0.1667, 0.6667, 0.431], ["Si", 0.3333, 0.0, 0.431], ["Si", 0.1667, 0.1667, 0.431], ["Si", 0.3333, 0.5, 0.431], ["Si", 0.5, 0.8333, 0.431], ["Si", 0.5, 0.3333, 0.431], ["Si", 0.6667, 0.6667, 0.431], ["Si", 0.8333, 0.0, 0.431], ["Si", 0.6667, 0.1667, 0.431], ["Si", 0.8333, 0.5, 0.431], ["Si", 0.0, 0.8333, 0.431], ["Si", 0.0, 0.3333, 0.431], ["C", 1.0, 0.5, 0.4175], ["C", 0.1667, 0.8333, 0.4175], ["C", 0.0, 0.0, 0.4175], ["C", 0.1667, 0.3333, 0.4175], ["C", 0.3333, 0.6667, 0.4175], ["C", 0.3333, 0.1667, 0.4175], ["C", 0.5, 0.5, 0.4175], ["C", 0.6667, 0.8333, 0.4175], ["C", 0.5, 1.0, 0.4175], ["C", 0.6667, 0.3333, 0.4175], ["C", 0.8333, 0.6667, 0.4175], ["C", 0.8333, 0.1667, 0.4175], ["Si", 1.0, 0.5, 0.3764], ["Si", 0.1667, 0.8333, 0.3764], ["Si", 0.0, 0.0, 0.3764], ["Si", 0.1667, 0.3333, 0.3764], ["Si", 0.3333, 0.6667, 0.3764], ["Si", 0.3333, 0.1667, 0.3764], ["Si", 0.5, 0.5, 0.3764], ["Si", 0.6667, 0.8333, 0.3764], ["Si", 0.5, 1.0, 0.3764], ["Si", 0.6667, 0.3333, 0.3764], ["Si", 0.8333, 0.6667, 0.3764], ["Si", 0.8333, 0.1667, 0.3764], ["C", 0.1667, 0.6667, 0.3627], ["C", 0.3333, 0.0, 0.3627], ["C", 0.1667, 0.1667, 0.3627], ["C", 0.3333, 0.5, 0.3627], ["C", 0.5, 0.8333, 0.3627], ["C", 0.5, 0.3333, 0.3627], ["C", 0.6667, 0.6667, 0.3627], ["C", 0.8333, 0.0, 0.3627], ["C", 0.6667, 0.1667, 0.3627], ["C", 0.8333, 0.5, 0.3627], ["C", 0.0, 0.8333, 0.3627], ["C", 0.0, 0.3333, 0.3627], ["H", 0.1667, 0.6667, 0.3394], ["H", 0.3333, 0.0, 0.3394], ["H", 0.1667, 0.1667, 0.3394], ["H", 0.3333, 0.5, 0.3394], ["H", 0.5, 0.8333, 0.3394], ["H", 0.5, 0.3333, 0.3394], ["H", 0.6667, 0.6667, 0.3394], ["H", 0.8333, 0.0, 0.3394], ["H", 0.6667, 0.1667, 0.3394], ["H", 0.8333, 0.5, 0.3394], ["H", 0.0, 0.8333, 0.3394], ["H", 0.0, 0.3333, 0.3394], ["Si", 0.9997, 0.505, 0.9992], ["Si", 0.1693, 0.8371, 0.0013], ["Si", 0.0036, 0.0048, 0.9998], ["Si", 0.1766, 0.3337, 0.0008], ["Si", 0.3311, 0.6645, 0.9986], ["Si", 0.338, 0.1722, 0.0024], ["Si", 0.5035, 0.5024, 0.9989], ["Si", 0.6673, 0.8359, 0.9977], ["Si", 0.5038, 0.0029, 0.0008], ["Si", 0.6694, 0.3366, 0.9996], ["Si", 0.8387, 0.6747, 0.9997], ["Si", 0.8425, 0.1726, 0.9998], ["C", 0.1676, 0.669, 0.0132], ["C", 0.3374, 0.0031, 0.0145], ["C", 0.1696, 0.1672, 0.0149], ["C", 0.3384, 0.503, 0.0137], ["C", 0.4998, 0.8337, 0.0126], ["C", 0.5047, 0.3381, 0.014], ["C", 0.6692, 0.6704, 0.0126], ["C", 0.8344, 0.0019, 0.0128], ["C", 0.6718, 0.17, 0.0131], ["C", 0.834, 0.5039, 0.0133], ["C", 0.0036, 0.8378, 0.0141], ["C", 0.0077, 0.3393, 0.013], ["Si", 0.1667, 0.6667, 0.0544], ["Si", 0.3339, 0.0002, 0.0552], ["Si", 0.1668, 0.1666, 0.0552], ["Si", 0.3345, 0.5008, 0.0545], ["Si", 0.5, 0.833, 0.0541], ["Si", 0.5012, 0.3348, 0.0548], ["Si", 0.6669, 0.6674, 0.054], ["Si", 0.8331, 0.9999, 0.0541], ["Si", 0.6677, 0.1672, 0.0545], ["Si", 0.8333, 0.5007, 0.0544], ["Si", 0.0003, 0.8339, 0.0548], ["Si", 0.0015, 0.3345, 0.0543], ["C", 0.1667, 0.5, 0.0682], ["C", 0.3333, 0.8333, 0.0682], ["C", 0.1667, 1.0, 0.0682], ["C", 0.3333, 0.3333, 0.0682], ["C", 0.5, 0.6667, 0.0682], ["C", 0.5, 0.1667, 0.0682], ["C", 0.6667, 0.5, 0.0682], ["C", 0.8333, 0.8333, 0.0682], ["C", 0.6667, 1.0, 0.0682], ["C", 0.8333, 0.3333, 0.0682], ["C", 0.0, 0.6667, 0.0682], ["C", 0.0, 0.1667, 0.0682], ["Si", 0.1667, 0.5, 0.1093], ["Si", 0.3333, 0.8333, 0.1093], ["Si", 0.1667, 1.0, 0.1093], ["Si", 0.3333, 0.3333, 0.1093], ["Si", 0.5, 0.6667, 0.1093], ["Si", 0.5, 0.1667, 0.1093], ["Si", 0.6667, 0.5, 0.1093], ["Si", 0.8333, 0.8333, 0.1093], ["Si", 0.6667, 1.0, 0.1093], ["Si", 0.8333, 0.3333, 0.1093], ["Si", 0.0, 0.6667, 0.1093], ["Si", 0.0, 0.1667, 0.1093], ["C", 0.1667, 0.6667, 0.123], ["C", 0.3333, 0.0, 0.123], ["C", 0.1667, 0.1667, 0.123], ["C", 0.3333, 0.5, 0.123], ["C", 0.5, 0.8333, 0.123], ["C", 0.5, 0.3333, 0.123], ["C", 0.6667, 0.6667, 0.123], ["C", 0.8333, 0.0, 0.123], ["C", 0.6667, 0.1667, 0.123], ["C", 0.8333, 0.5, 0.123], ["C", 0.0, 0.8333, 0.123], ["C", 0.0, 0.3333, 0.123], ["Si", 0.1667, 0.6667, 0.164], ["Si", 0.3333, 0.0, 0.164], ["Si", 0.1667, 0.1667, 0.164], ["Si", 0.3333, 0.5, 0.164], ["Si", 0.5, 0.8333, 0.164], ["Si", 0.5, 0.3333, 0.164], ["Si", 0.6667, 0.6667, 0.164], ["Si", 0.8333, 0.0, 0.164], ["Si", 0.6667, 0.1667, 0.164], ["Si", 0.8333, 0.5, 0.164], ["Si", 0.0, 0.8333, 0.164], ["Si", 0.0, 0.3333, 0.164], ["C", 1.0, 0.5, 0.1776], ["C", 0.1667, 0.8333, 0.1776], ["C", 0.0, 0.0, 0.1776], ["C", 0.1667, 0.3333, 0.1776], ["C", 0.3333, 0.6667, 0.1776], ["C", 0.3333, 0.1667, 0.1776], ["C", 0.5, 0.5, 0.1776], ["C", 0.6667, 0.8333, 0.1776], ["C", 0.5, 1.0, 0.1776], ["C", 0.6667, 0.3333, 0.1776], ["C", 0.8333, 0.6667, 0.1776], ["C", 0.8333, 0.1667, 0.1776], ["Si", 1.0, 0.5, 0.2187], ["Si", 0.1667, 0.8333, 0.2187], ["Si", 0.0, 0.0, 0.2187], ["Si", 0.1667, 0.3333, 0.2187], ["Si", 0.3333, 0.6667, 0.2187], ["Si", 0.3333, 0.1667, 0.2187], ["Si", 0.5, 0.5, 0.2187], ["Si", 0.6667, 0.8333, 0.2187], ["Si", 0.5, 1.0, 0.2187], ["Si", 0.6667, 0.3333, 0.2187], ["Si", 0.8333, 0.6667, 0.2187], ["Si", 0.8333, 0.1667, 0.2187], ["C", 0.1667, 0.6667, 0.2324], ["C", 0.3333, 0.0, 0.2324], ["C", 0.1667, 0.1667, 0.2324], ["C", 0.3333, 0.5, 0.2324], ["C", 0.5, 0.8333, 0.2324], ["C", 0.5, 0.3333, 0.2324], ["C", 0.6667, 0.6667, 0.2324], ["C", 0.8333, 0.0, 0.2324], ["C", 0.6667, 0.1667, 0.2324], ["C", 0.8333, 0.5, 0.2324], ["C", 0.0, 0.8333, 0.2324], ["C", 0.0, 0.3333, 0.2324], ["H", 0.1667, 0.6667, 0.2556], ["H", 0.3333, 0.0, 0.2556], ["H", 0.1667, 0.1667, 0.2556], ["H", 0.3333, 0.5, 0.2556], ["H", 0.5, 0.8333, 0.2556], ["H", 0.5, 0.3333, 0.2556], ["H", 0.6667, 0.6667, 0.2556], ["H", 0.8333, 0.0, 0.2556], ["H", 0.6667, 0.1667, 0.2556], ["H", 0.8333, 0.5, 0.2556], ["H", 0.0, 0.8333, 0.2556], ["H", 0.0, 0.3333, 0.2556], ["O", 0.4665, 0.6668, 0.6856], ["Y", 0.0607, 0.378, 0.9413], ["O", 0.5587, 0.5303, 0.9089], ["O", 0.3239, 0.6599, 0.6308], ["O", 0.2859, 0.0421, 0.9182], ["Y", 0.874, 0.384, 0.8717], ["O", 0.2068, 0.3343, 0.729], ["O", 0.1833, 0.8579, 0.9652], ["O", 0.6696, 0.8331, 0.6328], ["Y", 0.5989, 0.2579, 0.8033], ["O", 0.2399, 0.4232, 0.9097], ["O", 0.7348, 0.9713, 0.7083], ["Y", 0.4686, 0.1701, 0.6623], ["O", 0.8602, 0.4512, 0.7204], ["Al", 0.7567, 0.8708, 0.8372], ["O", 0.3845, 0.1178, 0.8266], ["O", 0.9204, 0.2174, 0.7468], ["Al", 0.9482, 0.1078, 0.8827], ["Y", 0.7363, 0.5212, 0.9317], ["O", 0.6748, 0.1985, 0.6875], ["O", 0.7318, 0.6614, 0.7056], ["O", 0.022, 0.9392, 0.7342], ["Y", 0.6943, 0.1333, 0.7334], ["O", 0.3777, 0.2724, 0.8774], ["Y", 0.3037, 0.4181, 0.6741], ["O", 0.9093, 0.2301, 0.9034], ["O", 0.5735, 0.7466, 0.8258], ["Y", 0.4888, 0.6723, 0.9343], ["O", 0.7854, 0.7246, 0.8448], ["Y", 0.949, 0.7123, 0.7205], ["O", 0.805, 0.3449, 0.8277], ["O", 0.7725, 0.977, 0.8688], ["Y", 0.5966, 0.757, 0.7258], ["O", 0.4951, 0.3788, 0.6854], ["Y", 0.0059, 0.8109, 0.8652], ["O", 0.5033, 0.4965, 0.9629], ["O", 0.1924, 0.3231, 0.9655], ["Y", 0.9929, 0.9466, 0.7812], ["O", 0.522, 0.4208, 0.8177], ["O", 0.1074, 0.5319, 0.8691], ["O", 0.1655, 0.8235, 0.6301], ["Y", 0.6425, 0.6418, 0.6594], ["O", 0.6681, 0.3335, 0.6333], ["Al", 0.2652, 0.9574, 0.8082], ["O", 0.3247, 0.4934, 0.8484], ["Y", 0.0591, 0.6571, 0.7881], ["O", 0.9314, 0.1783, 0.6748], ["Y", 0.0054, 0.116, 0.714], ["Y", 0.9327, 0.2393, 0.7965], ["Y", 0.0224, 0.8726, 0.9344], ["O", 0.0629, 0.4644, 0.7833], ["O", 0.0093, 0.0097, 0.9648], ["O", 0.8534, 0.6919, 0.9641], ["Y", 0.3181, 0.9306, 0.737], ["O", 0.1385, 0.4963, 0.6866], ["O", 0.7157, 0.3434, 0.9039], ["Al", 0.9982, 0.6905, 0.6431], ["O", 0.6521, 0.8289, 0.9624], ["O", 0.5235, 0.507, 0.7531], ["Y", 0.3521, 0.3079, 0.9266], ["O", 0.989, 0.0028, 0.6304], ["O", 0.496, 0.0138, 0.9643], ["O", 0.4929, 0.7419, 0.8855], ["O", 0.8291, 0.1831, 0.6295], ["O", 0.9915, 0.506, 0.9639], ["Y", 0.2854, 0.2699, 0.834], ["Y", 0.2731, 0.7333, 0.6689], ["O", 0.5337, 0.2413, 0.7538], ["Y", 0.8934, 0.3649, 0.6664], ["O", 0.3196, 0.6468, 0.9634], ["O", 0.2299, 0.8534, 0.8648], ["O", 0.5004, 0.9054, 0.7472], ["O", 0.8587, 0.1893, 0.9644], ["O", 0.5068, 0.0055, 0.6332], ["Al", 0.0556, 0.1585, 0.6506], ["O", 0.3626, 0.9527, 0.6917], ["Al", 0.5926, 0.9295, 0.8773], ["O", 0.2497, 0.0237, 0.7735], ["Al", 0.1828, 0.4193, 0.8739], ["O", 0.1503, 0.2083, 0.793], ["O", 0.9189, 0.677, 0.9033], ["Y", 0.0752, 0.4555, 0.7334], ["O", 0.5163, 0.9569, 0.8459], ["Y", 0.325, 0.2854, 0.759], ["O", 0.6685, 0.3342, 0.9638], ["O", 0.9932, 0.5265, 0.6302], ["Al", 0.3391, 0.0134, 0.9519], ["Y", 0.6569, 0.6232, 0.7903], ["O", 0.3263, 0.1648, 0.63], ["O", 0.4778, 0.4938, 0.6316], ["Y", 0.6349, 0.4248, 0.7211], ["Y", 0.402, 0.0688, 0.8762], ["O", 0.1707, 0.1773, 0.6795], ["O", 0.0766, 0.8599, 0.8165], ["O", 0.3472, 0.1709, 0.9667], ["O", 0.1557, 0.3251, 0.6316], ["Y", 0.6931, 0.1744, 0.9351], ["O", 0.1388, 0.7057, 0.7434], ["O", 0.0328, 0.6926, 0.6793], ["O", 0.8746, 0.6804, 0.7732], ["O", 0.0112, 0.9883, 0.8918], ["Y", 0.6912, 0.0151, 0.6617], ["Y", 0.5636, 0.9019, 0.7931], ["O", 0.6901, 0.8176, 0.77], ["O", 0.6919, 0.1315, 0.7854], ["O", 0.3021, 0.8115, 0.8034], ["O", 0.0717, 0.244, 0.8581], ["Y", 0.3236, 0.7228, 0.8487], ["Y", 0.5483, 0.5647, 0.8626], ["O", 0.8606, 0.003, 0.812], ["O", 0.8351, 0.6731, 0.6308], ["O", 0.5548, 0.0239, 0.9028]]}, "structure_after_r2scan": {"lattice_angstrom": [[9.228, 5.328, 0.0], [-9.228, 5.328, 0.0], [0.0, 0.0, 46.053]], "sites_fractional": [["Si", 0.9992, 0.5026, 0.5939], ["Si", 0.17, 0.8347, 0.5942], ["Si", 0.996, 0.9986, 0.5949], ["Si", 0.163, 0.3311, 0.5946], ["Si", 0.3307, 0.6638, 0.5954], ["Si", 0.3303, 0.1663, 0.5952], ["Si", 0.4925, 0.4938, 0.5953], ["Si", 0.6648, 0.8326, 0.5956], ["Si", 0.5006, 0.9995, 0.5961], ["Si", 0.6657, 0.3311, 0.5979], ["Si", 0.8307, 0.6657, 0.5936], ["Si", 0.8314, 0.1674, 0.5941], ["C", 0.1665, 0.6666, 0.5808], ["C", 0.3346, 0.0006, 0.5818], ["C", 0.1633, 0.165, 0.5812], ["C", 0.3296, 0.4971, 0.5814], ["C", 0.4985, 0.8319, 0.5822], ["C", 0.5, 0.3322, 0.5821], ["C", 0.6628, 0.6643, 0.5823], ["C", 0.83, 0.9988, 0.5812], ["C", 0.6647, 0.1665, 0.5818], ["C", 0.8301, 0.4984, 0.5816], ["C", 0.9994, 0.833, 0.5816], ["C", 0.9986, 0.335, 0.5814], ["Si", 0.1668, 0.6665, 0.5402], ["Si", 0.334, 0.0001, 0.5407], ["Si", 0.1662, 0.1664, 0.5404], ["Si", 0.3324, 0.4991, 0.5405], ["Si", 0.4999, 0.8334, 0.5409], ["Si", 0.5005, 0.333, 0.541], ["Si", 0.6657, 0.666, 0.5406], ["Si", 0.8323, 0.9996, 0.5404], ["Si", 0.6657, 0.1667, 0.5408], ["Si", 0.832, 0.499, 0.5405], ["Si", 0.0002, 0.8335, 0.5404], ["Si", 0.9999, 0.3339, 0.5403], ["C", 0.1667, 0.5, 0.5268], ["C", 0.3333, 0.8333, 0.5268], ["C", 0.1667, 1.0, 0.5268], ["C", 0.3333, 0.3333, 0.5268], ["C", 0.5, 0.6667, 0.5268], ["C", 0.5, 0.1667, 0.5268], ["C", 0.6667, 0.5, 0.5268], ["C", 0.8333, 0.8333, 0.5268], ["C", 0.6667, 1.0, 0.5268], ["C", 0.8333, 0.3333, 0.5268], ["C", 0.0, 0.6667, 0.5268], ["C", 0.0, 0.1667, 0.5268], ["Si", 0.1667, 0.5, 0.4857], ["Si", 0.3333, 0.8333, 0.4857], ["Si", 0.1667, 1.0, 0.4857], ["Si", 0.3333, 0.3333, 0.4857], ["Si", 0.5, 0.6667, 0.4857], ["Si", 0.5, 0.1667, 0.4857], ["Si", 0.6667, 0.5, 0.4857], ["Si", 0.8333, 0.8333, 0.4857], ["Si", 0.6667, 1.0, 0.4857], ["Si", 0.8333, 0.3333, 0.4857], ["Si", 0.0, 0.6667, 0.4857], ["Si", 0.0, 0.1667, 0.4857], ["C", 0.1667, 0.6667, 0.472], ["C", 0.3333, 0.0, 0.472], ["C", 0.1667, 0.1667, 0.472], ["C", 0.3333, 0.5, 0.472], ["C", 0.5, 0.8333, 0.472], ["C", 0.5, 0.3333, 0.472], ["C", 0.6667, 0.6667, 0.472], ["C", 0.8333, 0.0, 0.472], ["C", 0.6667, 0.1667, 0.472], ["C", 0.8333, 0.5, 0.472], ["C", 0.0, 0.8333, 0.472], ["C", 0.0, 0.3333, 0.472], ["Si", 0.1667, 0.6667, 0.431], ["Si", 0.3333, 0.0, 0.431], ["Si", 0.1667, 0.1667, 0.431], ["Si", 0.3333, 0.5, 0.431], ["Si", 0.5, 0.8333, 0.431], ["Si", 0.5, 0.3333, 0.431], ["Si", 0.6667, 0.6667, 0.431], ["Si", 0.8333, 0.0, 0.431], ["Si", 0.6667, 0.1667, 0.431], ["Si", 0.8333, 0.5, 0.431], ["Si", 0.0, 0.8333, 0.431], ["Si", 0.0, 0.3333, 0.431], ["C", 1.0, 0.5, 0.4175], ["C", 0.1667, 0.8333, 0.4175], ["C", 0.0, 0.0, 0.4175], ["C", 0.1667, 0.3333, 0.4175], ["C", 0.3333, 0.6667, 0.4175], ["C", 0.3333, 0.1667, 0.4175], ["C", 0.5, 0.5, 0.4175], ["C", 0.6667, 0.8333, 0.4175], ["C", 0.5, 1.0, 0.4175], ["C", 0.6667, 0.3333, 0.4175], ["C", 0.8333, 0.6667, 0.4175], ["C", 0.8333, 0.1667, 0.4175], ["Si", 1.0, 0.5, 0.3764], ["Si", 0.1667, 0.8333, 0.3764], ["Si", 0.0, 0.0, 0.3764], ["Si", 0.1667, 0.3333, 0.3764], ["Si", 0.3333, 0.6667, 0.3764], ["Si", 0.3333, 0.1667, 0.3764], ["Si", 0.5, 0.5, 0.3764], ["Si", 0.6667, 0.8333, 0.3764], ["Si", 0.5, 1.0, 0.3764], ["Si", 0.6667, 0.3333, 0.3764], ["Si", 0.8333, 0.6667, 0.3764], ["Si", 0.8333, 0.1667, 0.3764], ["C", 0.1667, 0.6667, 0.3627], ["C", 0.3333, 0.0, 0.3627], ["C", 0.1667, 0.1667, 0.3627], ["C", 0.3333, 0.5, 0.3627], ["C", 0.5, 0.8333, 0.3627], ["C", 0.5, 0.3333, 0.3627], ["C", 0.6667, 0.6667, 0.3627], ["C", 0.8333, 0.0, 0.3627], ["C", 0.6667, 0.1667, 0.3627], ["C", 0.8333, 0.5, 0.3627], ["C", 0.0, 0.8333, 0.3627], ["C", 0.0, 0.3333, 0.3627], ["H", 0.1667, 0.6667, 0.3394], ["H", 0.3333, 0.0, 0.3394], ["H", 0.1667, 0.1667, 0.3394], ["H", 0.3333, 0.5, 0.3394], ["H", 0.5, 0.8333, 0.3394], ["H", 0.5, 0.3333, 0.3394], ["H", 0.6667, 0.6667, 0.3394], ["H", 0.8333, 0.0, 0.3394], ["H", 0.6667, 0.1667, 0.3394], ["H", 0.8333, 0.5, 0.3394], ["H", 0.0, 0.8333, 0.3394], ["H", 0.0, 0.3333, 0.3394], ["Si", 0.9988, 0.5018, 0.9985], ["Si", 0.1675, 0.8346, 0.0012], ["Si", 0.0027, 0.0038, 0.9998], ["Si", 0.1755, 0.3332, 0.0007], ["Si", 0.332, 0.6641, 0.9986], ["Si", 0.336, 0.1704, 0.0027], ["Si", 0.5018, 0.5003, 0.9997], ["Si", 0.6683, 0.8359, 0.9984], ["Si", 0.5016, 0.9999, 0.001], ["Si", 0.6671, 0.3323, 0.9998], ["Si", 0.8362, 0.6717, 0.0001], ["Si", 0.841, 0.1697, 0.0], ["C", 0.1666, 0.667, 0.0127], ["C", 0.3355, 0.0011, 0.0144], ["C", 0.1686, 0.1666, 0.0148], ["C", 0.337, 0.5019, 0.0138], ["C", 0.4997, 0.8327, 0.0128], ["C", 0.5034, 0.3357, 0.0141], ["C", 0.6682, 0.669, 0.0129], ["C", 0.8346, 0.0009, 0.0131], ["C", 0.6701, 0.1669, 0.0131], ["C", 0.8331, 0.5012, 0.0129], ["C", 0.0023, 0.836, 0.0139], ["C", 0.0062, 0.3373, 0.0129], ["Si", 0.1664, 0.6662, 0.0542], ["Si", 0.3335, 0.9998, 0.0552], ["Si", 0.1665, 0.1665, 0.0552], ["Si", 0.3341, 0.5005, 0.0546], ["Si", 0.4999, 0.8328, 0.0542], ["Si", 0.501, 0.3344, 0.0549], ["Si", 0.6666, 0.6671, 0.0542], ["Si", 0.8332, 0.9998, 0.0543], ["Si", 0.6674, 0.1666, 0.0545], ["Si", 0.8332, 0.5002, 0.0543], ["Si", 0.0002, 0.8337, 0.0548], ["Si", 0.0014, 0.3344, 0.0543], ["C", 0.1667, 0.5, 0.0682], ["C", 0.3333, 0.8333, 0.0682], ["C", 0.1667, 1.0, 0.0682], ["C", 0.3333, 0.3333, 0.0682], ["C", 0.5, 0.6667, 0.0682], ["C", 0.5, 0.1667, 0.0682], ["C", 0.6667, 0.5, 0.0682], ["C", 0.8333, 0.8333, 0.0682], ["C", 0.6667, 1.0, 0.0682], ["C", 0.8333, 0.3333, 0.0682], ["C", 0.0, 0.6667, 0.0682], ["C", 0.0, 0.1667, 0.0682], ["Si", 0.1667, 0.5, 0.1093], ["Si", 0.3333, 0.8333, 0.1093], ["Si", 0.1667, 1.0, 0.1093], ["Si", 0.3333, 0.3333, 0.1093], ["Si", 0.5, 0.6667, 0.1093], ["Si", 0.5, 0.1667, 0.1093], ["Si", 0.6667, 0.5, 0.1093], ["Si", 0.8333, 0.8333, 0.1093], ["Si", 0.6667, 1.0, 0.1093], ["Si", 0.8333, 0.3333, 0.1093], ["Si", 0.0, 0.6667, 0.1093], ["Si", 0.0, 0.1667, 0.1093], ["C", 0.1667, 0.6667, 0.123], ["C", 0.3333, 0.0, 0.123], ["C", 0.1667, 0.1667, 0.123], ["C", 0.3333, 0.5, 0.123], ["C", 0.5, 0.8333, 0.123], ["C", 0.5, 0.3333, 0.123], ["C", 0.6667, 0.6667, 0.123], ["C", 0.8333, 0.0, 0.123], ["C", 0.6667, 0.1667, 0.123], ["C", 0.8333, 0.5, 0.123], ["C", 0.0, 0.8333, 0.123], ["C", 0.0, 0.3333, 0.123], ["Si", 0.1667, 0.6667, 0.164], ["Si", 0.3333, 0.0, 0.164], ["Si", 0.1667, 0.1667, 0.164], ["Si", 0.3333, 0.5, 0.164], ["Si", 0.5, 0.8333, 0.164], ["Si", 0.5, 0.3333, 0.164], ["Si", 0.6667, 0.6667, 0.164], ["Si", 0.8333, 0.0, 0.164], ["Si", 0.6667, 0.1667, 0.164], ["Si", 0.8333, 0.5, 0.164], ["Si", 0.0, 0.8333, 0.164], ["Si", 0.0, 0.3333, 0.164], ["C", 1.0, 0.5, 0.1776], ["C", 0.1667, 0.8333, 0.1776], ["C", 0.0, 0.0, 0.1776], ["C", 0.1667, 0.3333, 0.1776], ["C", 0.3333, 0.6667, 0.1776], ["C", 0.3333, 0.1667, 0.1776], ["C", 0.5, 0.5, 0.1776], ["C", 0.6667, 0.8333, 0.1776], ["C", 0.5, 1.0, 0.1776], ["C", 0.6667, 0.3333, 0.1776], ["C", 0.8333, 0.6667, 0.1776], ["C", 0.8333, 0.1667, 0.1776], ["Si", 1.0, 0.5, 0.2187], ["Si", 0.1667, 0.8333, 0.2187], ["Si", 0.0, 0.0, 0.2187], ["Si", 0.1667, 0.3333, 0.2187], ["Si", 0.3333, 0.6667, 0.2187], ["Si", 0.3333, 0.1667, 0.2187], ["Si", 0.5, 0.5, 0.2187], ["Si", 0.6667, 0.8333, 0.2187], ["Si", 0.5, 1.0, 0.2187], ["Si", 0.6667, 0.3333, 0.2187], ["Si", 0.8333, 0.6667, 0.2187], ["Si", 0.8333, 0.1667, 0.2187], ["C", 0.1667, 0.6667, 0.2324], ["C", 0.3333, 0.0, 0.2324], ["C", 0.1667, 0.1667, 0.2324], ["C", 0.3333, 0.5, 0.2324], ["C", 0.5, 0.8333, 0.2324], ["C", 0.5, 0.3333, 0.2324], ["C", 0.6667, 0.6667, 0.2324], ["C", 0.8333, 0.0, 0.2324], ["C", 0.6667, 0.1667, 0.2324], ["C", 0.8333, 0.5, 0.2324], ["C", 0.0, 0.8333, 0.2324], ["C", 0.0, 0.3333, 0.2324], ["H", 0.1667, 0.6667, 0.2556], ["H", 0.3333, 0.0, 0.2556], ["H", 0.1667, 0.1667, 0.2556], ["H", 0.3333, 0.5, 0.2556], ["H", 0.5, 0.8333, 0.2556], ["H", 0.5, 0.3333, 0.2556], ["H", 0.6667, 0.6667, 0.2556], ["H", 0.8333, 0.0, 0.2556], ["H", 0.6667, 0.1667, 0.2556], ["H", 0.8333, 0.5, 0.2556], ["H", 0.0, 0.8333, 0.2556], ["H", 0.0, 0.3333, 0.2556], ["O", 0.4558, 0.6392, 0.684], ["Y", 0.0506, 0.3604, 0.9401], ["O", 0.5617, 0.5228, 0.9114], ["O", 0.3247, 0.6552, 0.6304], ["O", 0.3027, 0.0488, 0.9175], ["Y", 0.8522, 0.3506, 0.8711], ["O", 0.1967, 0.3102, 0.7311], ["O", 0.1798, 0.8552, 0.9648], ["O", 0.6683, 0.8304, 0.6319], ["Y", 0.5656, 0.204, 0.8018], ["O", 0.2248, 0.3913, 0.908], ["O", 0.7178, 0.9324, 0.7059], ["Y", 0.4561, 0.1436, 0.6614], ["O", 0.8615, 0.4357, 0.7169], ["Al", 0.7531, 0.8344, 0.836], ["O", 0.3651, 0.0897, 0.8295], ["O", 0.9057, 0.1792, 0.7446], ["Al", 0.9403, 0.083, 0.8813], ["Y", 0.7408, 0.5082, 0.9331], ["O", 0.6627, 0.1835, 0.6884], ["O", 0.7313, 0.6388, 0.7029], ["O", 0.0618, 0.9293, 0.7341], ["Y", 0.6747, 0.0856, 0.7316], ["O", 0.4035, 0.2842, 0.8746], ["Y", 0.3086, 0.3999, 0.669], ["O", 0.9017, 0.2046, 0.9018], ["O", 0.5704, 0.7121, 0.8254], ["Y", 0.4993, 0.6746, 0.936], ["O", 0.775, 0.6896, 0.849], ["Y", 0.9454, 0.6873, 0.7201], ["O", 0.7429, 0.3077, 0.8315], ["O", 0.7704, 0.9551, 0.8653], ["Y", 0.5803, 0.7163, 0.7242], ["O", 0.4802, 0.3475, 0.6843], ["Y", 0.9985, 0.7843, 0.867], ["O", 0.5007, 0.4939, 0.9638], ["O", 0.1921, 0.325, 0.9653], ["Y", 0.0238, 0.922, 0.7823], ["O", 0.4793, 0.368, 0.804], ["O", 0.0903, 0.5004, 0.8682], ["O", 0.1646, 0.8219, 0.6299], ["Y", 0.6484, 0.6446, 0.6577], ["O", 0.6726, 0.3253, 0.6336], ["Al", 0.2537, 0.8999, 0.8197], ["O", 0.3152, 0.47, 0.8485], ["Y", 0.0618, 0.6303, 0.7867], ["O", 0.9169, 0.1676, 0.678], ["Y", 0.0115, 0.0948, 0.7134], ["Y", 0.9241, 0.1893, 0.7916], ["Y", 0.0123, 0.8623, 0.9359], ["O", 0.0296, 0.4192, 0.7825], ["O", 0.0084, 0.0092, 0.9648], ["O", 0.847, 0.6859, 0.9644], ["Y", 0.3057, 0.9169, 0.7363], ["O", 0.1333, 0.4741, 0.6857], ["O", 0.7086, 0.325, 0.9051], ["Al", 0.0008, 0.6852, 0.6429], ["O", 0.6597, 0.8347, 0.9628], ["O", 0.5337, 0.4882, 0.7482], ["Y", 0.3561, 0.3083, 0.9284], ["O", 0.9833, 0.0005, 0.6302], ["O", 0.4901, 0.0064, 0.9643], ["O", 0.494, 0.7272, 0.8857], ["O", 0.8404, 0.1733, 0.6298], ["O", 0.9898, 0.4968, 0.9629], ["Y", 0.2803, 0.2483, 0.8317], ["Y", 0.2676, 0.7078, 0.6699], ["O", 0.4996, 0.1929, 0.7485], ["Y", 0.887, 0.3575, 0.6663], ["O", 0.3284, 0.6524, 0.9632], ["O", 0.237, 0.851, 0.861], ["O", 0.4798, 0.8728, 0.7464], ["O", 0.8552, 0.1818, 0.9643], ["O", 0.5097, 0.0025, 0.632], ["Al", 0.0307, 0.1559, 0.6497], ["O", 0.363, 0.9305, 0.6908], ["Al", 0.5929, 0.9128, 0.8743], ["O", 0.25, 0.953, 0.7815], ["Al", 0.1656, 0.3863, 0.8724], ["O", 0.1448, 0.1714, 0.791], ["O", 0.9248, 0.6617, 0.9059], ["Y", 0.0639, 0.4255, 0.7315], ["O", 0.5113, 0.9313, 0.843], ["Y", 0.3391, 0.2808, 0.7586], ["O", 0.663, 0.3222, 0.964], ["O", 0.995, 0.5211, 0.6301], ["Al", 0.3356, 0.0111, 0.9523], ["Y", 0.6544, 0.5956, 0.7877], ["O", 0.3279, 0.1678, 0.6299], ["O", 0.482, 0.4911, 0.6309], ["Y", 0.6299, 0.3888, 0.7168], ["Y", 0.4168, 0.0743, 0.8766], ["O", 0.1542, 0.1671, 0.6771], ["O", 0.0568, 0.8036, 0.8194], ["O", 0.3426, 0.1671, 0.9669], ["O", 0.1485, 0.3192, 0.6306], ["Y", 0.6839, 0.1534, 0.9358], ["O", 0.1365, 0.6745, 0.742], ["O", 0.0325, 0.6779, 0.6789], ["O", 0.8771, 0.6623, 0.7711], ["O", 0.0033, 0.966, 0.8923], ["Y", 0.6847, 0.0053, 0.6611], ["Y", 0.5361, 0.8581, 0.7925], ["O", 0.6506, 0.7714, 0.7689], ["O", 0.6793, 0.0937, 0.7843], ["O", 0.2868, 0.7511, 0.8083], ["O", 0.0642, 0.2129, 0.856], ["Y", 0.3163, 0.6902, 0.852], ["Y", 0.5386, 0.5408, 0.8657], ["O", 0.8635, 0.9526, 0.8093], ["O", 0.8382, 0.6695, 0.6305], ["O", 0.5646, 0.0135, 0.8999]]}, "definitions": "The barrier for holes is the channel's valence edge less the insulator's, and that for electrons is the insulator's conduction edge less the channel's. By our own rule, the glass's valence edge passes over one filled level for every 20 anions, which in oxides usually puts it 0.2 to 0.7 eV under the highest, and with nitrogen can put it further. Its conduction edge passes over up to as many empty levels that are spread over fewer than ten atoms.", "run_times": ["r²SCAN and HSE06 on the channel's crystal (8 atoms): 8 s on 16 vCPUs (Intel Xeon).", "melt, quench and vibrations of the glass with PET-MAD, 6 runs (100 atoms): 1,628 to 1,835 s each on 4 vCPUs (AMD EPYC, Intel Xeon).", "r²SCAN relaxation of the glass in the DFT code, 6 runs (100 atoms): 88 to 340 s each on 16 vCPUs (AMD EPYC, Intel Xeon).", "levels of the glass in the DFT code, once with HSE06 and twice with dielectric-dependent PBE0, 6 runs (100 atoms): 212 to 380 s each on 16 vCPUs (AMD EPYC, Intel Xeon).", "melt and quench of the insulator on the channel with PET-MAD, 10 runs (280 atoms): 792 to 1,312 s each on 16 vCPUs (AMD EPYC, Intel Xeon).", "r²SCAN relaxation of the stack in the DFT code, 10 runs (376 atoms): 216 to 580 s each on 16 vCPUs (AMD EPYC, Intel Xeon)."]}